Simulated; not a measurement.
{"formula": "Ba3Au4P2", "space_group": "C2/m", "property": "orbital make-up of the electronic states", "method": {"name": "r²SCAN+rVV10, with Löwdin's projections of the states", "program": "our DFT code", "known_error": "In our tests on 61 crystals, our DFT code and VASP agreed within 0.05 eV on a centre and 1 point on a share nine times in ten, but another choice of orbitals often changes a share by 10 to 60% of itself, and typically moves a centre by 0.1 eV, or by 0.3 for an early metal's d and 0.7 for a metal's p."}, "notes": ["Our DFT code projects the states on free atoms' orbitals, made orthogonal by Löwdin's method, and our own script averages over energy, so counts and shares are approximate.", "A shell's centre is the mean energy of the middle 80% of its filled states, over all its element's atoms, and its marks are the means around their 10% and 90% points. Its count includes its share of the bonds, so a formally empty shell has one too.", "Energies are from the Fermi level, and states are counted down to −12 eV, or −17 for Ba 5p and P 3p. A shell may have gaps between its marks, so its centre is a mean and needn't be a level. Weight in a distant band can pull a mark far out, and the centre too.", "Densities of states are of both spins, and are converged to about 5%, except beside narrow peaks and in dips. Those at the Fermi level are averaged over about 0.1 eV, so beside a steep edge they take in its tail.", "The rest of the states lies in shells that aren't named, such as most elements' outer s, or in no orbital, as between the atoms. Most metals' empty p shells aren't projected on, so their neighbours' counts and shares take in part of that weight.", "The empty d shell of Ba is projected on for the shares, and not for the counts.", "The d shell of Ba is wide enough to take in part of the neighbours' states, so its weight at the Fermi level can be too high.", "These states are calculated without spin–orbit coupling, which would split Au 5d and Ba 5p."], "values": {"filled_shells": {"Ba 5p": {"electrons_per_atom": 6.0, "centre_eV": -13.62, "lower_mark_eV": -13.9, "upper_mark_eV": -12.8}, "Au 5d": {"electrons_per_atom": 9.7, "centre_eV": -4.65, "lower_mark_eV": -5.7, "upper_mark_eV": -3.3}, "P 3p": {"electrons_per_atom": 4.4, "centre_eV": -2.82, "lower_mark_eV": -6.0, "upper_mark_eV": -0.8}}, "states_at_the_fermi_level_per_eV_per_atom": 0.19, "mean_states_per_eV_per_atom_in_ranges_from_the_fermi_level": {"−1.5 to 0 eV": 0.47, "−0.3 to 0 eV": 0.23, "0 to 0.3 eV": 0.18, "0 to 1.5 eV": 0.43}, "shares_at_the_fermi_level_percent": {"Ba 5d": 32, "P 3p": 27, "Au 5d": 11, "the rest": 30}, "states_at_the_fermi_level_per_eV_per_atom_of_its_element": {"Ba 5d": 0.18, "Au 5d": 0.048, "P 3p": 0.22}}, "structure": {"cell": {"a": 11.875, "b": 4.476, "c": 9.079, "beta": 102.62}, "sites": [["Ba", "2a", 0, 0, 0], ["Ba", "4i", 0.3349, 0, 0.3372], ["Au", "4i", 0.0591, 0, 0.3784], ["Au", "4i", 0.2841, 0, 0.9295], ["P", "4i", 0.3929, 0, 0.7166]], "relaxed_in": "r²SCAN+rVV10", "starting_structure": "a calculated one from the Alexandria database"}, "ground_state": {"method": "r²SCAN+rVV10", "program": "our DFT code", "energy_above_hull_meV_per_atom": 28, "magnetic_order": "none"}, "notes_on_the_results": {"notes": ["Within 1.5 eV of the Fermi level the density of states, per eV and atom and averaged over about 0.1 eV, is highest (0.93) at −1.30 eV. It stays above half of that from −1.78 to −0.88 eV, which reaches beyond those 1.5 eV. Within 1.5 eV of the Fermi level it is lowest (0.17) at +0.15 eV."]}, "run_times": {"this_property": ["Our DFT code, r²SCAN+rVV10 single point with density of states, 2 runs (9 atoms, 324 k-points, 2,048-point k-mesh for the density of states): 63 to 67 s each on 16 vCPUs (AMD EPYC).", "Of these, the runs added for the analysis of the shells (methods run: r²SCAN+rVV10) used 17 vCPU-minutes.", "Of these, the runs added for the analysis of the Fermi level (methods run: r²SCAN+rVV10) used 18 vCPU-minutes.", "A calculation may also rest on runs that weren't added for it."]}}